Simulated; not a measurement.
{"formula": "La2MnCu3Ge4", "space_group": "P-4m2", "property": "plasma frequency and Fermi velocity", "method": {"name": "r²SCAN", "program": "The DFT code and BoltzTraP2 26.3.1", "known_error": "In our tests on 28 metals, its plasma frequencies missed the measured ones by 13% in the median and were mostly too high, most of all in the magnets Fe and FeSn, at 1.7 and 2.6 times the measured."}, "notes": ["BoltzTraP2 interpolated the bands from 12870 irreducible k-points. The sums over the Fermi surface are at 300 K, without spin–orbit coupling. The plasma frequency is Drude's, unscreened. All electrons are taken to have one mean free path λ, which isn't calculated. Correlations that make electrons heavier are left out.", "These are the figures of the magnetic order that is given, and can change much with that order.", "The remaining notes are on the crystal's structure and ground state.", "r²SCAN can give a metal moments that are too large, or that the real one lacks, and can choose the wrong order."], "values": {"plasma_frequency_eV": 3.39, "rms_fermi_velocity_1e5_m_per_s": 5.69, "resistivity_times_mean_free_path_1e-16_ohm_m2": 26.7, "lowest_plasma_frequency_eV": 2.54, "highest_plasma_frequency_eV": 3.74, "resistivity_times_mean_free_path_along_best_axis_1e-16_ohm_m2": 22.0, "resistivity_times_mean_free_path_along_worst_axis_1e-16_ohm_m2": 47.2, "spin_polarisation_of_current_percent": 43}, "structure": {"cell": {"a": 4.268, "c": 10.198}, "sites": [["La", "2g", 0, 0.5, 0.2565], ["Mn", "1a", 0, 0, 0], ["Cu", "1b", 0.5, 0.5, 0], ["Cu", "2g", 0, 0.5, 0.6237], ["Ge", "1c", 0.5, 0.5, 0.5], ["Ge", "1d", 0, 0, 0.5], ["Ge", "2g", 0, 0.5, 0.8644]], "relaxed_in": "r²SCAN", "starting_structure": "a calculated one from the Alexandria database"}, "ground_state": {"method": "r²SCAN", "program": "dft", "energy_above_hull_meV_per_atom": 30, "magnetic_order": "ferromagnetic"}, "notes_on_the_results": {"notes": ["The plasma frequency is 3.74 eV in the ab plane and 2.54 along c, with a root mean square of 3.39.", "The resistivity times λ is 22.0 × 10⁻¹⁶ Ω m² in the ab plane and 47.2 along c, with a harmonic mean of 26.7.", "The mean plasma frequency is 2.86 eV for the majority spin and 1.81 eV for the minority spin, which add in squares. In these sums the two spins have 0.17 and 0.08 states per eV and atom, with root-mean-square velocities of 5.85 and 5.34 × 10⁵ m/s. With one relaxation time, the current's spin polarisation is 43%, in favour of the majority spin."]}, "run_times": {"this_property": ["r²SCAN single point with band energies, 43 runs (10 atoms, 512 k-points, spin-polarised): from 22 s (bands at 50 k-points) to 81 s (bands at 612 k-points) on 16 vCPUs, summing to 46 min.", "BoltzTraP2, band interpolation and Boltzmann transport, 5 runs (10 atoms): from 6 s (12 bands, 50 irreducible k-points) to 30 s (11 bands, 1,768 irreducible k-points) on 4 vCPUs (Intel Xeon), summing to 64 s.", "BoltzTraP2, band interpolation and Boltzmann transport, 2 runs (10 atoms, 12 bands): 99 s (4,720 irreducible k-points) and 14 min (12,870 irreducible k-points) on 32 vCPUs (AMD EPYC).", "Together these used 21 vCPU-hours."]}}